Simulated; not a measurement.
{"formula": "MgIn5", "space_group": "P4/mmm", "property": "Bader charges", "method": {"name": "r²SCAN, with Bader's analysis of the density", "program": "our DFT code", "known_error": "In our tests on over 100 crystals, our DFT code's and VASP's mean charges of an element differed by 0.01 e in the median, and by about 0.3 e at most, in perchlorates, where our DFT code's match a calculation with all the electrons."}, "notes": ["Sites are numbered by element in the order of the structure's list, and are given only where an element's atoms differ by 0.05 e or more.", "A Bader charge is not an oxidation state: in a salt it's usually smaller, and in an alloy it also counts how the atoms share the space.", "Our own script averages the atoms' charges, and gives any maximum of the density on a bond between two like atoms of a non-metal or metalloid to those atoms.", "Electrons between the atoms, as in an electride, count as an atom's unless the density has a maximum there."], "structure": {"cell": {"a": 3.255, "c": 14.254}, "sites": [["Mg", "1a", 0, 0, 0], ["In", "1d", 0.5, 0.5, 0.5], ["In", "2g", 0, 0, 0.3241], ["In", "2h", 0.5, 0.5, 0.1514]], "relaxed_in": "r²SCAN", "starting_structure": "a calculated one from the Alexandria database"}, "values": {"mean_charges_e": {"Mg": 1.37, "In": -0.27}, "charges_of_unlike_sites_e": {"In1": 0.01, "In2": 0.01, "In3": -0.7}, "mean_basin_volumes_Å3": {"Mg": 8.7, "In": 28.5}}, "ground_state": {"method": "r²SCAN", "program": "our DFT code", "energy_above_hull_meV_per_atom": 27, "magnetic_order": "none"}, "run_times": {"this_property": ["Our DFT code, r²SCAN single point with Bader charges (6 atoms, 576 k-points): 14 s on 4 vCPUs (AMD EPYC)."]}}